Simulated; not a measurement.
{"material": "amorphous SiO₂/largely crystalline HfO₂ with an oxide layer of Lu", "family": "dipole layers between amorphous silica and largely crystalline hafnia", "design": {"dopant": "Lu", "codopant": null, "share": 50}, "added_cations_1e14_per_cm2": {"Lu": 7.26}, "method": "Learned potentials made this structure. NEP89 quenched the two films, and PET-MAD relaxed them, and then, with every mass set to 25 u, melted the middle of the stack at 5000 K, held it at 3200 K for 4.5 ps, cooled it to 1400 K in 9 ps and then to 100 K, and relaxed it. r²SCAN at 500 eV (PAW, Γ point, dipole correction) then relaxed it for up to 12 steps, towards 0.12 eV/Å. Atoms tagged 0 stayed where the potentials put them, and those tagged 2 moved as one body. The undoped stacks' and crystalline oxides' values were calculated beforehand in the DFT code, with the same PAW files. A threshold shift is the vacuum step of a blank, which is the same stack with a layer of HfO₂, less this stack's.", "check_against_measurements": "This method missed its check: for six elements, differences between mean shifts were 0.32 V off, where 0.25 was allowed and predicting no change gives 0.44. That supports a large change's direction, and not its size. The other quantities are unchecked. No measured shift was compared for Lu.", "limits": "There is no silicon channel, gate metal or fixed charge, and the layer was put at the interface by hand. The potentials have no explicit long-range electrostatics. PET-MAD's energies favour large dipoles more than r²SCAN's do, so it probably exaggerates differences between layers. The slab's free faces can set its gap. The melt's height is fixed by an assumed volume for each oxide, which the added thickness mostly repeats.", "note": "This is one small glass. Its step scatters from glass to glass by 0.6 to 1.2 V, depending on the layer, so only the mean of many is a prediction. A state's shares are as the DFT code divides it among the atoms, and another division would give other shares.", "zero_of_the_shifts": "The blank only adds HfO₂ to HfO₂, which should shift nothing, yet its vacuum step lies 0.26 ± 0.05 V from that of the stack with no layer, for an unknown cause. So the zero of these shifts is unsure by about that much, and those from the blank were mostly more negative than the measured ones. This layer's mean shift is negative from the blank and positive from the stack with no layer, so the calculation doesn't show which way it moves a threshold.", "threshold_shift_of_all_cells_V": {"mean": -0.252, "standard_error": 0.076, "cells": 128, "mean_from_the_stack_with_no_layer": 0.013}, "r2SCAN": {"vacuum_step_hafnia_less_silica_eV": -0.636, "slab_gap_eV": 4.304, "highest_filled_state_shares": {"O": 0.94, "Si": 0.0, "Hf": 0.06, "Lu": 0.0}, "lowest_empty_state_shares": {"O": 0.4, "Si": 0.0, "Hf": 0.58, "Lu": 0.01}, "threshold_shift_V": -0.332, "largest_force_left_eV_per_angstrom": 0.286, "dopants": {"Lu": {"effective_coordination_number": 5.35, "oxygen_bond_angstrom": 2.21, "share_of_its_oxygens_on_Si": 0.31, "share_of_its_oxygens_on_Hf": 0.75}}, "Si_O_Si_bridges": 42, "oxygens_on_one_Si": 12, "O_O_bonds": 0}, "structure_from_the_learned_potentials": {"cell_angstrom": [10.5, 10.5, 29.0], "elements": "O O O Si O O Si O O Si Si Si O O Si Si O Si O Si O Si Si Si O O Si O Si O O O Si Si O O Si O O Si O O Si O O O O O O O O O O Si O Si Si O O Si O O O O O O O O Si O O O O Hf Hf O O O O O O O O Hf Hf O O Hf O O O Hf O O O O Hf Hf O O O O Hf O Hf O O O Hf O Hf Hf O O O O O Hf Hf Hf O O O Hf Hf O O Hf O Hf O O O Hf O Hf O O O O Hf O Hf O Lu O O O O Lu O Lu O O Lu O Lu O Lu O O O Lu Lu", "tags": "01101111001111000100001000001101110101111011110100001100111001111000101021211221222121121211111111222211122221221211122112212211122222112112221111111111111111111111", "positions_angstrom": [[9.99, 1.163, 5.339], [6.92, 1.043, 11.01], [0.081, 7.9, 18.553], [6.334, 0.602, 7.128], [10.255, 8.249, 9.29], [9.275, 2.167, 14.555], [7.714, 2.718, 14.612], [0.415, 9.472, 11.362], [8.33, 4.993, 7.831], [7.31, 4.896, 9.095], [0.028, 1.641, 9.197], [4.302, 8.639, 9.804], [8.266, 9.342, 10.556], [0.26, 2.786, 10.348], [10.016, 8.405, 7.719], [2.273, 7.023, 6.949], [2.165, 5.665, 6.051], [5.798, 6.303, 11.359], [5.89, 4.426, 8.415], [10.462, 2.546, 6.128], [2.137, 4.033, 8.12], [7.879, 7.685, 5.905], [3.701, 3.873, 11.398], [8.198, 4.75, 6.214], [9.816, 9.944, 7.218], [5.176, 10.099, 6.576], [4.969, 8.501, 6.798], [7.59, 0.715, 6.11], [6.541, 0.928, 12.59], [6.789, 6.094, 10.049], [8.616, 7.689, 7.343], [4.17, 2.475, 10.545], [9.94, 4.226, 10.554], [9.66, 8.512, 10.794], [2.608, 6.528, 8.474], [6.646, 6.666, 12.663], [9.007, 10.452, 5.893], [0.11, 2.343, 16.947], [2.736, 4.819, 10.514], [7.779, 0.225, 9.895], [2.649, 0.383, 11.513], [3.49, 7.952, 6.354], [1.398, 5.929, 14.853], [9.425, 7.285, 11.725], [9.085, 1.074, 9.549], [4.848, 0.814, 12.495], [8.546, 9.016, 5.142], [8.371, 4.088, 10.092], [6.987, 0.029, 8.494], [0.841, 7.789, 6.998], [8.214, 6.169, 5.372], [1.482, 3.083, 5.767], [4.796, 7.566, 10.907], [4.156, 0.932, 10.997], [6.249, 7.796, 6.06], [5.566, 3.624, 7.016], [1.922, 5.211, 9.21], [0.11, 6.775, 14.409], [1.204, 0.528, 9.348], [2.477, 4.132, 6.535], [10.492, 2.224, 7.71], [6.874, 2.356, 13.286], [4.717, 10.24, 10.063], [2.661, 8.827, 9.89], [4.985, 4.864, 11.616], [5.664, 2.043, 7.329], [4.088, 3.887, 6.388], [4.992, 8.235, 8.387], [1.668, 9.968, 10.485], [6.736, 4.058, 5.968], [0.339, 5.281, 9.656], [9.41, 3.754, 5.784], [3.67, 0.571, 21.844], [1.464, 2.141, 18.596], [2.257, 5.828, 22.329], [2.624, 2.475, 20.202], [4.86, 5.98, 19.314], [8.878, 2.329, 23.809], [8.88, 9.325, 23.81], [6.997, 2.246, 15.99], [1.142, 0.578, 22.044], [6.393, 4.079, 22.044], [0.82, 9.329, 23.856], [6.768, 2.277, 18.004], [10.174, 0.577, 23.436], [2.542, 5.885, 20.177], [9.985, 4.395, 12.166], [2.258, 9.327, 22.33], [1.203, 0.981, 14.081], [8.879, 5.829, 23.812], [2.527, 0.628, 17.772], [3.731, 4.194, 19.666], [8.116, 3.97, 17.861], [8.233, 9.358, 20.049], [7.646, 5.794, 20.13], [7.68, 2.364, 20.101], [8.979, 7.386, 19.717], [9.146, 0.8, 19.814], [8.921, 7.572, 21.852], [3.628, 9.325, 23.802], [8.922, 0.573, 21.853], [0.819, 2.328, 23.857], [3.616, 7.353, 15.828], [5.608, 0.69, 18.17], [9.64, 3.939, 16.2], [6.394, 0.58, 22.044], [3.668, 4.075, 21.846], [1.14, 4.077, 22.041], [4.921, 7.578, 23.431], [3.195, 8.122, 17.807], [7.51, 9.329, 22.337], [2.256, 2.329, 22.329], [2.39, 9.037, 20.152], [6.067, 2.328, 23.858], [0.38, 0.295, 19.078], [8.123, 4.301, 14.794], [5.8, 9.1, 16.507], [4.921, 0.577, 23.43], [10.174, 4.077, 23.435], [3.078, 0.391, 13.845], [10.187, 5.678, 19.86], [1.143, 7.577, 22.043], [6.394, 7.579, 22.046], [8.932, 4.146, 19.78], [4.921, 4.077, 23.43], [6.068, 5.827, 23.858], [2.834, 6.313, 14.222], [6.87, 9.462, 18.187], [2.808, 3.262, 12.605], [7.508, 2.329, 22.336], [3.626, 2.326, 23.8], [3.628, 5.829, 23.801], [0.821, 5.826, 23.856], [10.173, 7.577, 23.435], [5.562, 8.784, 19.478], [1.541, 9.36, 18.285], [3.67, 7.573, 21.845], [8.167, 0.659, 18.096], [2.294, 4.016, 18.21], [8.918, 4.076, 21.853], [7.509, 5.828, 22.338], [6.068, 9.33, 23.857], [3.964, 7.74, 19.777], [0.806, 9.332, 16.396], [8.678, 6.07, 13.256], [7.811, 7.535, 18.042], [0.832, 4.346, 14.874], [5.163, 6.346, 16.328], [3.538, 9.254, 14.915], [9.744, 7.699, 16.243], [8.129, 7.026, 15.048], [0.817, 2.974, 13.221], [3.93, 1.439, 15.13], [1.826, 6.444, 16.388], [6.383, 5.715, 17.909], [10.267, 2.639, 19.7], [1.245, 5.928, 18.419], [8.632, 9.555, 15.839], [4.249, 0.123, 16.682], [10.041, 5.578, 17.095], [7.067, 10.178, 13.357], [5.363, 3.618, 18.511], [6.999, 8.684, 14.798], [10.197, 0.515, 15.708]]}, "structure_after_r2SCAN": {"cell_angstrom": [10.5, 10.5, 29.0], "elements": "O O O Si O O Si O O Si Si Si O O Si Si O Si O Si O Si Si Si O O Si O Si O O O Si Si O O Si O O Si O O Si O O O O O O O O O O Si O Si Si O O Si O O O O O O O O Si O O O O Hf Hf O O O O O O O O Hf Hf O O Hf O O O Hf O O O O Hf Hf O O O O Hf O Hf O O O Hf O Hf Hf O O O O O Hf Hf Hf O O O Hf Hf O O Hf O Hf O O O Hf O Hf O O O O Hf O Hf O Lu O O O O Lu O Lu O O Lu O Lu O Lu O O O Lu Lu", "tags": "01101111001111000100001000001101110101111011110100001100111001111000101021211221222121121211111111222211122221221211122112212211122222112112221111111111111111111111", "positions_angstrom": [[9.99, 1.163, 5.339], [7.028, 1.134, 10.935], [0.518, 8.363, 18.307], [6.334, 0.602, 7.128], [10.32, 8.313, 9.269], [9.5, 2.383, 14.3], [7.958, 2.939, 14.424], [0.467, 9.602, 11.327], [8.33, 4.993, 7.831], [7.31, 4.896, 9.095], [0.088, 1.672, 9.201], [4.357, 8.692, 9.812], [8.308, 9.376, 10.537], [0.269, 2.836, 10.354], [10.016, 8.405, 7.719], [2.273, 7.023, 6.949], [2.165, 5.665, 6.051], [5.873, 6.382, 11.356], [5.89, 4.426, 8.415], [10.462, 2.546, 6.128], [2.137, 4.033, 8.12], [7.879, 7.685, 5.905], [3.809, 3.899, 11.334], [8.198, 4.75, 6.214], [9.816, 9.944, 7.218], [5.176, 10.099, 6.576], [4.969, 8.501, 6.798], [7.59, 0.715, 6.11], [6.686, 1.064, 12.523], [6.836, 6.12, 10.037], [8.616, 7.689, 7.343], [4.277, 2.557, 10.414], [9.924, 4.276, 10.491], [9.74, 8.617, 10.757], [2.608, 6.528, 8.474], [6.755, 6.788, 12.636], [9.007, 10.452, 5.893], [0.467, 2.826, 16.69], [2.713, 4.8, 10.541], [7.838, 0.249, 9.853], [2.767, 0.506, 11.463], [3.49, 7.952, 6.354], [1.59, 6.374, 14.512], [9.526, 7.35, 11.622], [9.165, 1.054, 9.511], [5.005, 1.013, 12.392], [8.546, 9.016, 5.142], [8.364, 4.058, 10.056], [6.987, 0.029, 8.494], [0.841, 7.789, 6.998], [8.214, 6.169, 5.372], [1.482, 3.083, 5.767], [4.873, 7.638, 10.92], [4.27, 1.019, 10.917], [6.249, 7.796, 6.06], [5.566, 3.624, 7.016], [1.929, 5.214, 9.208], [0.221, 7.152, 14.181], [1.306, 0.61, 9.332], [2.477, 4.132, 6.535], [10.492, 2.224, 7.71], [7.07, 2.517, 13.142], [4.806, 10.283, 10.033], [2.722, 8.891, 9.913], [5.034, 4.949, 11.589], [5.664, 2.043, 7.329], [4.088, 3.887, 6.388], [4.992, 8.235, 8.387], [1.765, 10.07, 10.495], [6.736, 4.058, 5.968], [0.335, 5.307, 9.585], [9.41, 3.754, 5.784], [4.211, 1.062, 21.526], [1.931, 2.64, 18.287], [2.799, 6.319, 22.011], [3.117, 2.96, 19.864], [5.284, 6.441, 18.646], [9.42, 2.82, 23.491], [9.422, 9.816, 23.492], [7.278, 2.491, 15.811], [1.684, 1.069, 21.726], [6.935, 4.57, 21.726], [1.362, 9.82, 23.538], [7.202, 2.744, 17.841], [10.715, 1.068, 23.118], [3.097, 6.366, 19.878], [9.975, 4.554, 12.077], [2.8, 9.818, 22.011], [1.388, 1.391, 14.109], [9.42, 6.32, 23.493], [2.97, 1.073, 17.465], [4.215, 4.681, 19.318], [8.471, 4.446, 17.547], [8.719, 9.859, 19.692], [8.154, 6.256, 19.885], [8.174, 2.847, 19.783], [9.429, 7.853, 19.452], [9.64, 1.288, 19.502], [9.463, 8.063, 21.534], [4.17, 9.816, 23.484], [9.463, 1.064, 21.535], [1.361, 2.82, 23.539], [3.773, 7.926, 15.447], [6.176, 1.087, 18.019], [9.964, 4.369, 15.989], [6.936, 1.071, 21.726], [4.21, 4.566, 21.528], [1.682, 4.569, 21.723], [5.463, 8.069, 23.113], [3.459, 8.388, 17.514], [8.051, 9.82, 22.019], [2.798, 2.82, 22.011], [2.929, 9.529, 19.815], [6.609, 2.819, 23.539], [0.886, 0.785, 18.84], [8.346, 4.52, 14.598], [6.087, 9.564, 16.309], [5.463, 1.068, 23.111], [10.715, 4.568, 23.117], [3.28, 1.056, 13.771], [10.704, 6.172, 19.608], [1.685, 8.068, 21.725], [6.936, 8.07, 21.728], [9.433, 4.677, 19.456], [5.463, 4.568, 23.112], [6.61, 6.318, 23.54], [2.975, 6.857, 13.83], [7.447, 9.919, 17.737], [3.004, 3.173, 12.56], [8.05, 2.82, 22.018], [4.168, 2.817, 23.482], [4.17, 6.32, 23.483], [1.363, 6.318, 23.538], [10.715, 8.068, 23.117], [6.09, 9.119, 19.058], [1.985, 9.83, 18.008], [4.212, 8.064, 21.526], [8.793, 1.174, 17.692], [2.755, 4.509, 17.888], [9.46, 4.567, 21.535], [8.05, 6.32, 22.02], [6.61, 9.821, 23.539], [4.479, 8.178, 19.416], [1.008, 9.77, 16.195], [8.832, 6.238, 13.218], [8.27, 7.889, 17.771], [1.072, 4.776, 14.543], [5.532, 7.11, 15.642], [3.8, 9.832, 14.743], [10.035, 8.036, 16.125], [8.296, 7.104, 15.153], [0.87, 3.186, 13.098], [4.276, 2.059, 14.987], [2.045, 6.898, 16.025], [6.821, 6.257, 17.207], [10.745, 3.136, 19.386], [1.764, 6.453, 18.147], [8.699, 9.762, 15.853], [4.781, 0.729, 16.457], [10.476, 5.912, 16.968], [7.165, 10.302, 13.316], [5.752, 4.021, 18.147], [7.004, 8.646, 14.651], [10.235, 0.88, 15.758]]}, "run_times": ["melt and quench of 2 cells with the learned potential PET-MAD, 64 runs (164 atoms): 2,737 to 4,659 s each on 4 vCPUs (AMD EPYC, Intel Xeon).", "r²SCAN relaxation, 128 runs (164 atoms): 130 to 1,307 s each on 16 vCPUs (AMD EPYC, Intel Xeon).", "HSE06 single point, 4 runs (164 atoms): 473 to 563 s each on 16 vCPUs (AMD EPYC)."]}